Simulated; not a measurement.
{"molecule": "nPrCOOH", "what": "How butyric acid ionises, takes up an electron and breaks into ions, in the gas", "formula": "C4H8O2", "smiles": "CCCC(O)=O", "about": "Each species is calculated as one molecule in vacuum, in its lowest form found. Molecules are chosen to fill series, and some have never been made.", "series": ["The ions of the acids RCOOH, in the gas", "Ions by the loss of HOCO from the acids RCOOH, in the gas", "Ions by the loss of OH from the acids RCOOH, in the gas", "Ions by the loss of H from the acids RCOOH, in the gas"], "method": {"program": "PySCF 2.15.1, with density fitting. Our own code converges most of its orbitals, by direct minimisation, moves the atoms, and does some of its sums in a faster order.", "structures": "Relaxed in ωB97X-D3(BJ) and def2-TZVP (def2-SVP on C and H past 12 atoms), with core potentials beyond Kr, and with diffuse s and p functions for an anion. Differences of its forces gave the harmonic vibrations. Hirshfeld's charges and spins rest on spherical, spin-restricted Hartree–Fock atoms in their ground configurations, with fractional fillings.", "search": "A neutral's shapes, conformers and spins were searched with the learned potential OrbMol-v2, and then with DFT. Each ion was relaxed in its likely spins, first in def2-SVP, from the neutral's structure, from forms that the potential proposed and, with up to 8 atoms, from stretched and bent ones. It's the lowest form that any start reached, even if its bonds changed. Other isomers weren't searched for, and may lie lower.", "energies": "Differences of single points on those structures, with all electrons and scalar relativity (X2C), in x2c-TZVPPall with diffuse s, p and d functions (on H, x2c-TZVPall with a diffuse s). Each electronic state is the lowest found in ωB97X-D3(BJ), and the other methods start from it. Open shells are unrestricted, and so is a singlet where that was found to lower it. The main method is ωB97M-V, whose VV10 term is added after convergence, and B2GP-PLYP is a double hybrid. Each species has the spin that is lowest in ωB97M-V, unless all three other functionals put another lower. PBE0, and r²SCAN more so, tend to spread a hole or an extra electron too widely, which makes such ions too stable. An anion counts only if it holds its electron, in ωB97M-V and at its own structure, since the energy of one that doesn't depends on the basis.", "CCSD(T)": "On BHandHLYP's determinant of the same state, in x2c-QZVPPall with diffuse s to f functions (on H, x2c-TZVPPall with diffuse s and p). The empty orbitals are cut to the natural ones with fillings over about 10⁻⁴, and MP2 adds the rest. The valence is correlated, with the outer core of groups 1 to 12 and the filled d shell of groups 13 and 14. It isn't extrapolated to a complete basis.", "shared_terms": "Every method's value includes the same spin–orbit shift, from two-component X2C with Boettger's screening, in a split-valence basis, with 30% exact and 70% non-collinear Slater exchange, whose spin part is scaled where a transition metal's spin would otherwise change. In tests that scaling itself lowered a state by up to 0.14 eV (2% of an ionisation energy), and which states had it isn't recorded. The shift can also miss much of a degenerate level's lowering, which matters most in small radicals of heavy metals. Adiabatic values and thresholds are for 0 K, with the same unscaled zero-point energies. Vertical ones have none. An affinity is positive where the anion lies below the neutral.", "neutrals_whose_search_was_refined_in_PBE0-D3(BJ)_in_dft": ["nPr", "OH", "C2H5"]}, "checks_against_measurements": ["On 58 measured vertical ionisation energies of main-group molecules (all closed-shell, and mostly halides, hydrides and organics), ωB97M-V is off by a mean of 0.14 eV (1.3%), which passes the limit of 3% that was set beforehand, as do its trends. Its mean signed error is -0.7%, and its largest is 0.64 eV. Its differences between related molecules are 8% off, and 123 of the 123 that are clearly not zero have the right sign. The other methods' mean errors are PBE0-D3(BJ) 2.6% on 58, r²SCAN-D4 3.9% on 58, B2GP-PLYP-D3(BJ) 1.5% on 58, CCSD(T) 0.8% on 57.", "On 34 measured adiabatic ionisation energies of main-group molecules (mostly small hydrides, halides and alkyls, and none of Ga, In, Sn or Zn), ωB97M-V is off by a mean of 0.16 eV (1.6%), which passes the limit of 3% that was set beforehand, as do its trends. It had no case like this one, so this counts as unchecked.", "On 16 measured thresholds of dissociative ionisation (of halomethanes, three hydrides and three carbonyls), ωB97M-V is off by a mean of 0.25 eV (2.1%), which passes the limit of 3% that was set beforehand, as do its trends. Its mean signed error is -2.1%, and its largest is 0.86 eV. Its differences between related molecules are 8% off, and 20 of the 21 that are clearly not zero have the right sign. The other methods' mean errors are PBE0-D3(BJ) 0.8% on 16, r²SCAN-D4 2.1% on 16, B2GP-PLYP-D3(BJ) 4.0% on 16, CCSD(T) 1.0% on 14.", "Vertical affinities and the other thresholds have no check of their own."], "check_of_the_search": "120 of these molecules, of up to 25 atoms, were drawn at random and calculated again from other starts, with twice the search. Of 63 main-group ones, 59 kept their ionisation energies and adiabatic affinity within 0.05 eV (about 0.5% of an ionisation energy), and in 1 a value changed by over 0.2 eV or only one search found the ion. Of 57 with a transition metal, 54 kept their ionisation energies and adiabatic affinity within 0.05 eV (about 0.5% of an ionisation energy), and in none a value changed by over 0.2 eV or only one search found the ion.", "check_in_a_second_code": "Psi4 1.11 repeated ωB97M-V's single points for 56 small molecules drawn at random, from its own first guess and with no search for the electronic state. Of 99 adiabatic ionisation energies and affinities, 88 agree within 0.02 eV (about 0.2% of an ionisation energy, or 1% of an affinity), and 9 differ by over 0.1 eV. In 8 of those Psi4's total energies are the higher, as they would be if it stopped in a higher state. The median difference is 0.3 meV. ", "ionisation": {"vertical_ionisation_energy": {"eV": {"ωB97M-V": 10.56, "PBE0-D3(BJ)": 10.36, "r²SCAN-D4": 10.12, "B2GP-PLYP-D3(BJ)": 10.68, "CCSD(T)": 10.71}, "agreement": "They agree on its sign, and span 0.59 eV (6% of ωB97M-V's).", "of_which_eV": {"spin–orbit": 0.0}}, "adiabatic_ionisation_energy": {"the_ion_is": "rearranged", "eV": {"ωB97M-V": 9.32, "PBE0-D3(BJ)": 9.15, "r²SCAN-D4": 9.08, "B2GP-PLYP-D3(BJ)": 9.36, "CCSD(T)": 9.45}, "agreement": "They agree on its sign, and span 0.37 eV (4% of ωB97M-V's).", "of_which_eV": {"zero-point": -0.06, "spin–orbit": 0.0}}, "the_ion's_relaxation_from_the_neutral's_structure_in_ωB97M-V_eV": -1.17, "the_orbital_that_is_emptied_in_ωB97M-V": {"percent_on": {"O 2p": 82, "C 2p": 12}, "rms_radius_Å": 1.4, "without_that_electron_it_is_a": "doublet"}, "notes": ["nPrCOOH⁺ has 1 stretched or broken C–H bond (1.86 Å) and 1 new O–H contact at a bonding distance (1.01 Å).", "A spectrum is unlikely to show the adiabatic value, since that form is so unlike the neutral, and a barrier may lie between them.", "In the search's def2-SVP, the lowest form with the neutral's bonds is a doublet 0.9 eV higher, which may not be a minimum."]}, "attachment": {"notes": ["At the neutral's structure, nPrCOOH⁻ isn't bound in these calculations, so no vertical affinity is given.", "No form of nPrCOOH⁻ was found that holds its electron and lies less than 1 eV above nPrCOOH, in ωB97X-D3(BJ) and without zero-point energy."]}, "breaking": {"a_threshold_is": "The least energy that an electron has to bring, for two parts at rest in their lowest forms. An ion can appear later than that, since no barrier or rate of breaking is calculated, and attachment happens only at the molecule's resonances, which aren't calculated either. A negative threshold means that the step gives out energy. To break a bond into neutrals or an ion pair, an electron usually has to excite the molecule first, which can take several eV more than the energy given. Only the breaks that are listed were calculated, and another, such as one within a ligand or the loss of H2 or HX, may need less.", "breaks": [{"parts": [{"species": "nPr", "name": "propyl radical", "spins": {"nPr": "doublet", "nPr⁺": "singlet", "nPr⁻": "singlet"}, "in_ωB97M-V_eV": {"adiabatic ionisation energy, to nPr⁺ (rearranged)": 7.09, "adiabatic electron affinity": -0.07}, "notes": ["nPr⁺ has 1 stretched or broken C–H bond (1.97 Å) and 1 new C–H contact at a bonding distance (1.12 Å).", "In the search's def2-SVP, the lowest form with the neutral's bonds is a singlet 0.4 eV higher, which may not be a minimum."]}, {"species": "HOCO", "name": "hydroxyformyl radical", "spins": {"HOCO": "doublet", "HOCO⁺": "singlet", "HOCO⁻": "singlet"}, "in_ωB97M-V_eV": {"adiabatic ionisation energy": 7.96, "adiabatic electron affinity": 1.52}}], "thresholds": [{"bond dissociation energy at 0 K": "nPrCOOH → nPr + HOCO", "eV": {"ωB97M-V": 4.05, "PBE0-D3(BJ)": 3.91, "r²SCAN-D4": 3.71, "B2GP-PLYP-D3(BJ)": 3.92, "CCSD(T)": 4.03}, "agreement": "They agree on its sign, and span 0.34 eV (8% of ωB97M-V's).", "of_which_eV": {"zero-point": -0.28, "spin–orbit": 0.0}}, {"dissociative ionisation": "e⁻ + nPrCOOH → nPr⁺ (rearranged) + HOCO + 2 e⁻", "eV": {"ωB97M-V": 11.14, "PBE0-D3(BJ)": 11.11, "r²SCAN-D4": 10.95, "B2GP-PLYP-D3(BJ)": 11.11, "CCSD(T)": 11.31}, "of_which_eV": {"zero-point": -0.28, "spin–orbit": 0.0}}, {"dissociative ionisation": "e⁻ + nPrCOOH → nPr + HOCO⁺ + 2 e⁻", "eV": {"ωB97M-V": 12.0, "PBE0-D3(BJ)": 12.0, "r²SCAN-D4": 11.83, "B2GP-PLYP-D3(BJ)": 11.9, "CCSD(T)": 12.04}, "of_which_eV": {"zero-point": -0.26, "spin–orbit": 0.0}}, {"dissociative attachment": "e⁻ + nPrCOOH → nPr⁻ + HOCO", "eV": {"ωB97M-V": 4.12, "PBE0-D3(BJ)": 4.09, "r²SCAN-D4": 3.92, "B2GP-PLYP-D3(BJ)": 4.06, "CCSD(T)": 4.05}, "agreement": "They agree on its sign, and span 0.20 eV (5% of ωB97M-V's).", "of_which_eV": {"zero-point": -0.33, "spin–orbit": 0.0}}, {"dissociative attachment": "e⁻ + nPrCOOH → nPr + HOCO⁻", "eV": {"ωB97M-V": 2.53, "PBE0-D3(BJ)": 2.63, "r²SCAN-D4": 2.43, "B2GP-PLYP-D3(BJ)": 2.53, "CCSD(T)": 2.52}, "agreement": "They agree on its sign, and span 0.20 eV (8% of ωB97M-V's).", "of_which_eV": {"zero-point": -0.33, "spin–orbit": 0.0}}, {"ion pair": "e⁻ + nPrCOOH → nPr⁺ (rearranged) + HOCO⁻ + e⁻", "eV": {"ωB97M-V": 9.61, "PBE0-D3(BJ)": 9.83, "r²SCAN-D4": 9.68, "B2GP-PLYP-D3(BJ)": 9.72, "CCSD(T)": 9.8}, "agreement": "They agree on its sign, and span 0.22 eV (2% of ωB97M-V's).", "of_which_eV": {"zero-point": -0.33, "spin–orbit": 0.0}}]}, {"parts": [{"species": "CH3CH2CH2CO", "spins": {"CH3CH2CH2CO": "doublet", "CH3CH2CH2CO⁺": "singlet", "CH3CH2CH2CO⁻": "singlet"}, "in_ωB97M-V_eV": {"adiabatic ionisation energy": 6.59, "adiabatic electron affinity": 0.42}}, {"species": "OH", "name": "hydroxyl radical", "spins": {"OH": "doublet", "OH⁺": "triplet", "OH⁻": "singlet"}, "in_ωB97M-V_eV": {"adiabatic ionisation energy": 12.98, "adiabatic electron affinity": 1.7}}], "thresholds": [{"bond dissociation energy at 0 K": "nPrCOOH → CH3CH2CH2CO + OH", "eV": {"ωB97M-V": 4.65, "PBE0-D3(BJ)": 4.59, "r²SCAN-D4": 4.52, "B2GP-PLYP-D3(BJ)": 4.55, "CCSD(T)": 4.63}, "agreement": "They agree on its sign, and span 0.13 eV (3% of ωB97M-V's).", "of_which_eV": {"zero-point": -0.27, "spin–orbit": 0.0}}, {"dissociative ionisation": "e⁻ + nPrCOOH → CH3CH2CH2CO⁺ + OH + 2 e⁻", "eV": {"ωB97M-V": 11.25, "PBE0-D3(BJ)": 11.3, "r²SCAN-D4": 11.24, "B2GP-PLYP-D3(BJ)": 11.15, "CCSD(T)": 11.26}, "of_which_eV": {"zero-point": -0.23, "spin–orbit": 0.0}}, {"dissociative ionisation": "e⁻ + nPrCOOH → CH3CH2CH2CO + OH⁺ + 2 e⁻", "eV": {"ωB97M-V": 17.63, "PBE0-D3(BJ)": 17.55, "r²SCAN-D4": 17.51, "B2GP-PLYP-D3(BJ)": 17.48, "CCSD(T)": 17.55}, "of_which_eV": {"zero-point": -0.31, "spin–orbit": 0.0}}, {"dissociative attachment": "e⁻ + nPrCOOH → CH3CH2CH2CO⁻ + OH", "eV": {"ωB97M-V": 4.24, "PBE0-D3(BJ)": 4.33, "r²SCAN-D4": 4.25, "B2GP-PLYP-D3(BJ)": 4.25, "CCSD(T)": 4.19}, "agreement": "They agree on its sign, and span 0.14 eV (3% of ωB97M-V's).", "of_which_eV": {"zero-point": -0.34, "spin–orbit": 0.0}}, {"dissociative attachment": "e⁻ + nPrCOOH → CH3CH2CH2CO + OH⁻", "eV": {"ωB97M-V": 2.95, "PBE0-D3(BJ)": 3.02, "r²SCAN-D4": 2.91, "B2GP-PLYP-D3(BJ)": 2.81, "CCSD(T)": 2.85}, "agreement": "They agree on its sign, and span 0.21 eV (7% of ωB97M-V's).", "of_which_eV": {"zero-point": -0.27, "spin–orbit": 0.0}}, {"ion pair": "e⁻ + nPrCOOH → CH3CH2CH2CO⁺ + OH⁻ + e⁻", "eV": {"ωB97M-V": 9.54, "PBE0-D3(BJ)": 9.72, "r²SCAN-D4": 9.63, "B2GP-PLYP-D3(BJ)": 9.41, "CCSD(T)": 9.48}, "agreement": "They agree on its sign, and span 0.31 eV (3% of ωB97M-V's).", "of_which_eV": {"zero-point": -0.23, "spin–orbit": 0.0}}]}, {"parts": [{"species": "CH3CH2CH2CO2", "spins": {"CH3CH2CH2CO2": "doublet", "CH3CH2CH2CO2⁺": "singlet", "CH3CH2CH2CO2⁻": "singlet"}, "in_ωB97M-V_eV": {"adiabatic electron affinity": 3.31}, "notes": ["CH3CH2CH2CO2⁺ has 1 stretched or broken C–H bond (1.97 Å), 1 stretched or broken C–C bond (4.23 Å) and 1 new C–H contact at a bonding distance (1.12 Å). Without the long bonds, its pieces are C3H7 (Hirshfeld charge +0.93) and CO2 (Hirshfeld charge +0.07).", "In the search's def2-SVP, the lowest form with the neutral's bonds is a singlet 4.6 eV higher, which may not be a minimum."]}, {"species": "H", "name": "hydrogen atom", "spins": {"H": "doublet", "H⁺": "singlet", "H⁻": "singlet"}, "in_ωB97M-V_eV": {"adiabatic ionisation energy": 13.45, "adiabatic electron affinity": 0.76}}], "thresholds": [{"bond dissociation energy at 0 K": "nPrCOOH → CH3CH2CH2CO2 + H", "eV": {"ωB97M-V": 4.69, "PBE0-D3(BJ)": 4.43, "r²SCAN-D4": 4.26, "B2GP-PLYP-D3(BJ)": 4.57, "CCSD(T)": 4.68}, "agreement": "They agree on its sign, and span 0.43 eV (9% of ωB97M-V's).", "of_which_eV": {"zero-point": -0.4, "spin–orbit": 0.0}}, {"dissociative ionisation": "e⁻ + nPrCOOH → CH3CH2CH2CO2⁺ (as loosely held pieces) + H + 2 e⁻", "of_which_eV": {"zero-point": -0.49, "spin–orbit": 0.0}}, {"dissociative ionisation": "e⁻ + nPrCOOH → CH3CH2CH2CO2 + H⁺ + 2 e⁻", "eV": {"ωB97M-V": 18.14, "PBE0-D3(BJ)": 18.07, "r²SCAN-D4": 17.87, "B2GP-PLYP-D3(BJ)": 18.15, "CCSD(T)": 18.28}, "of_which_eV": {"zero-point": -0.4, "spin–orbit": 0.0}}, {"dissociative attachment": "e⁻ + nPrCOOH → CH3CH2CH2CO2⁻ + H", "eV": {"ωB97M-V": 1.38, "PBE0-D3(BJ)": 1.34, "r²SCAN-D4": 1.3, "B2GP-PLYP-D3(BJ)": 1.3, "CCSD(T)": 1.35}, "agreement": "They agree on its sign, and span 0.08 eV (6% of ωB97M-V's).", "of_which_eV": {"zero-point": -0.37, "spin–orbit": 0.0}}, {"dissociative attachment": "e⁻ + nPrCOOH → CH3CH2CH2CO2 + H⁻", "eV": {"ωB97M-V": 3.93, "PBE0-D3(BJ)": 3.85, "r²SCAN-D4": 3.58, "B2GP-PLYP-D3(BJ)": 4.07, "CCSD(T)": 3.96}, "agreement": "They agree on its sign, and span 0.49 eV (12% of ωB97M-V's).", "of_which_eV": {"zero-point": -0.4, "spin–orbit": 0.0}}, {"ion pair": "e⁻ + nPrCOOH → CH3CH2CH2CO2⁺ (as loosely held pieces) + H⁻ + e⁻", "eV": {"ωB97M-V": 10.1, "PBE0-D3(BJ)": 10.29, "r²SCAN-D4": 10.06, "B2GP-PLYP-D3(BJ)": 10.22, "CCSD(T)": 10.29}, "agreement": "They agree on its sign, and span 0.23 eV (2% of ωB97M-V's).", "of_which_eV": {"zero-point": -0.49, "spin–orbit": 0.0}}]}, {"parts": [{"species": "CH3CH2CHC(O)OH", "spins": {"CH3CH2CHC(O)OH": "doublet", "CH3CH2CHC(O)OH⁺": "singlet", "CH3CH2CHC(O)OH⁻": "singlet"}, "in_ωB97M-V_eV": {"adiabatic ionisation energy, to CH3CH2CHC(O)OH⁺ (rearranged)": 6.62, "adiabatic electron affinity": 1.57}, "notes": ["CH3CH2CHC(O)OH⁺ has 1 stretched or broken C–H bond (2.61 Å) and 1 new O–H contact at a bonding distance (0.97 Å).", "In the search's def2-SVP, the lowest form with the neutral's bonds is a singlet 1.7 eV higher, which may not be a minimum."]}, {"species": "H", "name": "hydrogen atom", "spins": {"H": "doublet", "H⁺": "singlet", "H⁻": "singlet"}, "in_ωB97M-V_eV": {"adiabatic ionisation energy": 13.45, "adiabatic electron affinity": 0.76}}], "thresholds": [{"bond dissociation energy at 0 K": "nPrCOOH → CH3CH2CHC(O)OH + H", "eV": {"ωB97M-V": 3.95, "PBE0-D3(BJ)": 3.78, "r²SCAN-D4": 3.71, "B2GP-PLYP-D3(BJ)": 3.89, "CCSD(T)": 4.0}, "agreement": "They agree on its sign, and span 0.29 eV (7% of ωB97M-V's).", "of_which_eV": {"zero-point": -0.38, "spin–orbit": 0.0}}, {"dissociative ionisation": "e⁻ + nPrCOOH → CH3CH2CHC(O)OH⁺ (rearranged) + H + 2 e⁻", "eV": {"ωB97M-V": 10.57, "PBE0-D3(BJ)": 10.46, "r²SCAN-D4": 10.44, "B2GP-PLYP-D3(BJ)": 10.54, "CCSD(T)": 10.7}, "of_which_eV": {"zero-point": -0.32, "spin–orbit": 0.0}}, {"dissociative ionisation": "e⁻ + nPrCOOH → CH3CH2CHC(O)OH + H⁺ + 2 e⁻", "eV": {"ωB97M-V": 17.4, "PBE0-D3(BJ)": 17.42, "r²SCAN-D4": 17.31, "B2GP-PLYP-D3(BJ)": 17.47, "CCSD(T)": 17.61}, "of_which_eV": {"zero-point": -0.38, "spin–orbit": 0.0}}, {"dissociative attachment": "e⁻ + nPrCOOH → CH3CH2CHC(O)OH⁻ + H", "eV": {"ωB97M-V": 2.38, "PBE0-D3(BJ)": 2.32, "r²SCAN-D4": 2.28, "B2GP-PLYP-D3(BJ)": 2.33, "CCSD(T)": 2.37}, "agreement": "They agree on its sign, and span 0.10 eV (4% of ωB97M-V's).", "of_which_eV": {"zero-point": -0.41, "spin–orbit": 0.0}}, {"dissociative attachment": "e⁻ + nPrCOOH → CH3CH2CHC(O)OH + H⁻", "eV": {"ωB97M-V": 3.19, "PBE0-D3(BJ)": 3.2, "r²SCAN-D4": 3.03, "B2GP-PLYP-D3(BJ)": 3.38, "CCSD(T)": 3.28}, "agreement": "They agree on its sign, and span 0.35 eV (11% of ωB97M-V's).", "of_which_eV": {"zero-point": -0.38, "spin–orbit": 0.0}}, {"ion pair": "e⁻ + nPrCOOH → CH3CH2CHC(O)OH⁺ (rearranged) + H⁻ + e⁻", "eV": {"ωB97M-V": 9.81, "PBE0-D3(BJ)": 9.87, "r²SCAN-D4": 9.76, "B2GP-PLYP-D3(BJ)": 10.03, "CCSD(T)": 9.98}, "agreement": "They agree on its sign, and span 0.27 eV (3% of ωB97M-V's).", "of_which_eV": {"zero-point": -0.32, "spin–orbit": 0.0}}]}, {"parts": [{"species": "CH2C(O)OH", "spins": {"CH2C(O)OH": "doublet", "CH2C(O)OH⁺": "singlet", "CH2C(O)OH⁻": "singlet"}, "in_ωB97M-V_eV": {"adiabatic ionisation energy, to CH2C(O)OH⁺ (rearranged)": 8.15, "adiabatic electron affinity": 1.75}, "notes": ["CH2C(O)OH⁺ has 1 stretched or broken C–O bond (2.34 Å) and 1 new C–O contact at a bonding distance (1.37 Å).", "In the search's def2-SVP, the lowest form with the neutral's bonds is a triplet 2.3 eV higher, which may not be a minimum."]}, {"species": "C2H5", "name": "ethyl radical", "spins": {"C2H5": "doublet", "C2H5⁺": "singlet", "C2H5⁻": "singlet"}, "in_ωB97M-V_eV": {"adiabatic ionisation energy": 7.99, "adiabatic electron affinity": -0.24}}], "thresholds": [{"bond dissociation energy at 0 K": "nPrCOOH → CH2C(O)OH + C2H5", "eV": {"ωB97M-V": 3.62, "PBE0-D3(BJ)": 3.48, "r²SCAN-D4": 3.21, "B2GP-PLYP-D3(BJ)": 3.52, "CCSD(T)": 3.64}, "agreement": "They agree on its sign, and span 0.43 eV (12% of ωB97M-V's).", "of_which_eV": {"zero-point": -0.32, "spin–orbit": 0.0}}, {"dissociative ionisation": "e⁻ + nPrCOOH → CH2C(O)OH⁺ (rearranged) + C2H5 + 2 e⁻", "eV": {"ωB97M-V": 11.77, "PBE0-D3(BJ)": 11.84, "r²SCAN-D4": 11.68, "B2GP-PLYP-D3(BJ)": 11.69, "CCSD(T)": 11.78}, "of_which_eV": {"zero-point": -0.27, "spin–orbit": 0.0}}, {"dissociative ionisation": "e⁻ + nPrCOOH → CH2C(O)OH + C2H5⁺ + 2 e⁻", "eV": {"ωB97M-V": 11.61, "PBE0-D3(BJ)": 11.64, "r²SCAN-D4": 11.49, "B2GP-PLYP-D3(BJ)": 11.61, "CCSD(T)": 11.73}, "of_which_eV": {"zero-point": -0.28, "spin–orbit": 0.0}}, {"dissociative attachment": "e⁻ + nPrCOOH → CH2C(O)OH⁻ + C2H5", "eV": {"ωB97M-V": 1.87, "PBE0-D3(BJ)": 1.84, "r²SCAN-D4": 1.61, "B2GP-PLYP-D3(BJ)": 1.81, "CCSD(T)": 1.88}, "agreement": "They agree on its sign, and span 0.27 eV (14% of ωB97M-V's).", "of_which_eV": {"zero-point": -0.34, "spin–orbit": 0.0}}, {"dissociative attachment": "e⁻ + nPrCOOH → CH2C(O)OH + C2H5⁻", "eV": {"ωB97M-V": 3.86, "PBE0-D3(BJ)": 3.87, "r²SCAN-D4": 3.65, "B2GP-PLYP-D3(BJ)": 3.86, "CCSD(T)": 3.87}, "agreement": "They agree on its sign, and span 0.22 eV (6% of ωB97M-V's).", "of_which_eV": {"zero-point": -0.36, "spin–orbit": 0.0}}, {"ion pair": "e⁻ + nPrCOOH → CH2C(O)OH⁻ + C2H5⁺ + e⁻", "eV": {"ωB97M-V": 9.86, "PBE0-D3(BJ)": 10.0, "r²SCAN-D4": 9.9, "B2GP-PLYP-D3(BJ)": 9.9, "CCSD(T)": 9.97}, "agreement": "They agree on its sign, and span 0.14 eV (1% of ωB97M-V's).", "of_which_eV": {"zero-point": -0.3, "spin–orbit": 0.0}}]}], "notes": ["In ωB97M-V the lowest dissociative ionisation here is e⁻ + nPrCOOH → CH3CH2CHC(O)OH⁺ (rearranged) + H + 2 e⁻, at 10.57 eV. It's the lowest in the other methods too.", "Of the thresholds given, the lowest whose ion keeps its own bonds is e⁻ + nPrCOOH → CH3CH2CH2CO⁺ + OH + 2 e⁻, at 11.25 eV.", "In ωB97M-V the lowest dissociative attachment here is e⁻ + nPrCOOH → CH3CH2CH2CO2⁻ + H, at 1.38 eV. It's the lowest in the other methods too."]}, "structures": [{"species": "nPrCOOH", "spin": "singlet", "starts_relaxed": {"by the learned potential": 32, "by DFT": 3}, "in_ωB97X-D3(BJ)": {"parts": [{"part": "CH3", "count": 1, "distances_Å": {"C–H": [1.101, 1.101, 1.103]}, "Hirshfeld_charge_e": 0.01}, {"part": "CH2", "count": 1, "distances_Å": {"C–C": 1.528, "C–H": [1.102, 1.103]}, "Hirshfeld_charge_e": 0.02}, {"part": "CH2", "count": 1, "distances_Å": {"C–C": 1.527, "C–H": [1.102, 1.104]}, "Hirshfeld_charge_e": 0.05}, {"part": "C", "count": 1, "distances_Å": {"C–C": 1.512}, "Hirshfeld_charge_e": 0.21}, {"part": "OH", "count": 1, "distances_Å": {"C–O": 1.355, "O–H": 0.971}, "Hirshfeld_charge_e": 0.0}, {"part": "O", "count": 1, "distances_Å": {"C–O": 1.206}, "Hirshfeld_charge_e": -0.29}], "zero_point_energy_eV": 3.267, "atoms_Å": "C 0.000 0.000 0.000; C 0.359 -1.007 1.092; C 1.733 -1.643 0.895; C 2.879 -0.681 1.104; O 4.040 -1.163 0.598; O 2.821 0.382 1.672; H -1.000 0.428 0.169; H 0.719 0.833 -0.022; H -0.003 -0.477 -0.995; H -0.394 -1.812 1.120; H 0.334 -0.514 2.077; H 1.895 -2.467 1.612; H 1.836 -2.093 -0.106; H 4.724 -0.506 0.805"}}, {"species": "nPrCOOH⁺", "spin": "doublet", "⟨S²⟩_in_ωB97M-V": 0.75, "starts_relaxed": {"by the learned potential": 58, "by DFT": 4}, "in_ωB97X-D3(BJ)": {"parts": [{"part": "CH3", "count": 1, "distances_Å": {"C–H": [1.095, 1.099, 1.864]}, "Hirshfeld_charge_e": 0.31, "Hirshfeld_spin": 0.8}, {"part": "CH2", "count": 1, "distances_Å": {"C–C": 1.497, "C–H": [1.102, 1.108]}, "Hirshfeld_charge_e": 0.11, "Hirshfeld_spin": 0.11}, {"part": "CH2", "count": 1, "distances_Å": {"C–C": 1.537, "C–H": [1.1, 1.108]}, "Hirshfeld_charge_e": 0.16, "Hirshfeld_spin": 0.02}, {"part": "C", "count": 1, "distances_Å": {"C–C": 1.49}, "Hirshfeld_charge_e": 0.31, "Hirshfeld_spin": 0.0}, {"part": "OH", "count": 1, "distances_Å": {"C–O": 1.283, "O–H": 0.98}, "Hirshfeld_charge_e": 0.2, "Hirshfeld_spin": 0.01}, {"part": "O", "count": 1, "distances_Å": {"C–O": 1.278}, "Hirshfeld_charge_e": -0.08, "Hirshfeld_spin": 0.06}], "zero_point_energy_eV": 3.204, "atoms_Å": "C 0.000 0.000 0.000; C 0.346 -1.187 0.844; C 1.786 -1.687 0.645; C 2.807 -0.638 0.927; O 3.975 -1.005 1.311; O 2.585 0.612 0.784; H -0.786 0.688 0.329; H 1.632 0.765 0.477; H 0.223 -0.016 -1.076; H -0.331 -2.024 0.582; H 0.161 -0.980 1.910; H 2.024 -2.567 1.260; H 1.964 -1.987 -0.406; H 4.588 -0.251 1.435"}}], "run_times": ["search over shapes, conformers and spins, with the learned potential OrbMol-v2, 6 runs (4 to 14 atoms): 13 to 36 s each on 4 vCPUs (AMD EPYC).", "ωB97X-D3(BJ) relaxations of a neutral species, with its vibrations, and its single points in four functionals and with spin–orbit coupling, and its ions at that structure, its Hartree–Fock orbitals and its dipole in small fields, in PySCF, 10 runs (1 to 14 atoms): 6 to 1,013 s each on 4 vCPUs (AMD EPYC).", "CCSD(T) in a quadruple-zeta basis, in PySCF, 15 runs (13 to 14 atoms): 138 to 1,113 s each on 16 vCPUs (AMD EPYC).", "search over the ions' shapes, conformers and spins, with the learned potential OrbMol-v2, 8 runs (4 to 14 atoms): 31 to 175 s each on 4 vCPUs (AMD EPYC).", "ωB97X-D3(BJ) relaxations of a cation, with its vibrations, and its single points in four functionals and with spin–orbit coupling, in PySCF, 10 runs (1 to 14 atoms): 4 to 1,105 s each on 4 vCPUs (AMD EPYC, Intel Xeon).", "ωB97X-D3(BJ) relaxations of an anion, in PySCF (14 atoms): 227 s on 4 vCPUs (AMD EPYC).", "CCSD(T) in a quadruple-zeta basis, in PySCF, 15 runs (1 to 10 atoms): 4 to 239 s each on 4 vCPUs (AMD EPYC, Intel Xeon).", "ωB97X-D3(BJ) relaxations of an anion, with its vibrations, and its single points in four functionals and with spin–orbit coupling, in PySCF, 9 runs (1 to 13 atoms): 4 to 732 s each on 4 vCPUs (AMD EPYC, Intel Xeon).", "CCSD(T) in a quadruple-zeta basis, in PySCF, 8 runs (7 to 12 atoms): 26 to 480 s each on 8 vCPUs (AMD EPYC, Intel Xeon)."]}